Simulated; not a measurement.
{"material": "amorphous Mg₀.₇Si₀.₃O₁.₃ on GaN", "family": "amorphous insulators on GaN and silicon carbide", "design": {"channel": "GaN", "host": "Mg", "guest": "Si", "share": 0.3, "nitrogen": 0}, "what": "one periodic stack of amorphous Mg₀.₇Si₀.₃O₁.₃ and GaN(0001), with two interfaces", "formula": "Ga120Mg40H18N120O83Si17", "method": "Quenched from the melt with the learned potential PET-MAD, and partly relaxed in r²SCAN with the channel's inner planes held. The barriers use this stack's line-up, HSE06 edges for the channel, and dielectric-dependent PBE0 edges for the vibrating glass. The channel is two mirrored halves, whose backs are capped with hydrogen and face each other across a gap.", "check_against_measurements": {"summary": "Barriers for holes were compared with 18 photoemission values from three groups, mostly of simple oxides on GaN. A change of insulator within one group's values was 0.63 eV off, against 1.03 eV for predicting no change, but among the metal oxides alone it was hardly better than predicting no change. Barriers for electrons failed the same check (1.6 eV off, no better than no change), and oxynitrides, the interface's own dipole and the other properties are unchecked.", "properties": {"barrier for holes": {"bar": "missed, with an error in a change of 0.63 eV, where 0.5 was allowed and predicting no change gives 1.03", "least_change_taken_as_resolved": "0.65 eV"}}, "failed": {"barrier for electrons": "an error in a change of 1.63 eV, against a bar of 0.50 and 1.60 for predicting no change"}}, "known_limit": "Against 12 measured cases on GaN and SiC, ten of this method's conduction edges were within about 0.8 eV, as often high as low. MgO's was about 3 eV too low, and that of an oxide of Al and Ti 1.5 eV too high. So a change in the barrier for electrons between insulators was no better than predicting none.", "caveats": ["By our own rule, a cell is partly crystallised if its cations' strongest Bragg peak is over half a perfect crystal's. Glassy ones have 0.15 to 0.4 of it, and some lie between.", "The hybrid's gaps of these glasses can miss those of real films by about 2 eV either way. Silica's is 9.9 eV against a measured 8.9 (Afanas'ev and Stesmans, 2000), and MgO's barriers on GaN are 2.3 eV for holes and 0.1 for electrons, against a measured 1.2 and 2.8 (Supardan and colleagues, 2019)."], "why_null": "On GaN, this method put the conduction edge about 3 eV too low for MgO, and 1.5 eV too high for an oxide of Al and Ti, so it gives no barrier for electrons for insulators like those.", "against_photoemission": "This very pair wasn't compared. In the check's MgO on GaN, the insulator's conduction edge over the channel's valence edge is 2.91 eV below one group's measured value, and the barrier for holes is 1.12 eV above one group's measured value. This design may miss by another amount.", "quench_ps": 13.8, "partly_crystallised": false, "strongest_bragg_peak_of_the_cations": 0.182, "barriers_ev": {"electrons": null, "holes": 1.967}, "r2scan_gap_at_one_k_point_ev": 2.172, "largest_force_left_ev_angstrom": 0.084, "structure_from_learned_potential": {"lattice_angstrom": [[9.567, 5.524, 0.0], [-9.567, 5.524, 0.0], [0.0, 0.0, 47.106]], "sites_fractional": [["Ga", 0.9902, 0.4946, 0.597], ["Ga", 0.154, 0.8222, 0.5992], ["Ga", 0.9934, 0.0016, 0.5952], ["Ga", 0.1624, 0.334, 0.5958], ["Ga", 0.3305, 0.6671, 0.5954], ["Ga", 0.3236, 0.1652, 0.5966], ["Ga", 0.4941, 0.502, 0.593], ["Ga", 0.661, 0.8321, 0.5941], ["Ga", 0.4961, 0.0048, 0.5967], ["Ga", 0.6602, 0.3358, 0.5919], ["Ga", 0.8229, 0.6614, 0.5959], ["Ga", 0.8267, 0.1685, 0.5952], ["N", 0.1605, 0.6626, 0.5836], ["N", 0.3228, 0.9937, 0.5848], ["N", 0.1599, 0.1658, 0.5813], ["N", 0.3274, 0.5008, 0.581], ["N", 0.4958, 0.8387, 0.5822], ["N", 0.4915, 0.3326, 0.5814], ["N", 0.662, 0.6673, 0.5806], ["N", 0.8257, 0.0008, 0.582], ["N", 0.66, 0.167, 0.5812], ["N", 0.829, 0.5, 0.581], ["N", 0.9946, 0.8313, 0.5835], ["N", 0.9934, 0.3314, 0.5819], ["Ga", 0.1656, 0.6663, 0.5414], ["Ga", 0.3313, 0.9986, 0.5418], ["Ga", 0.166, 0.1668, 0.5405], ["Ga", 0.332, 0.4999, 0.5401], ["Ga", 0.4994, 0.8343, 0.5406], ["Ga", 0.4982, 0.333, 0.54], ["Ga", 0.6669, 0.6669, 0.5398], ["Ga", 0.8328, 0.0004, 0.5404], ["Ga", 0.6659, 0.1659, 0.54], ["Ga", 0.8339, 0.5006, 0.5401], ["Ga", 0.0, 0.8331, 0.5414], ["Ga", 0.9994, 0.3333, 0.5407], ["N", 0.0, 0.5, 0.5269], ["N", 0.1667, 0.8333, 0.5269], ["N", 0.0, 0.0, 0.5269], ["N", 0.1667, 0.3333, 0.5269], ["N", 0.3333, 0.6667, 0.5269], ["N", 0.3333, 0.1667, 0.5269], ["N", 0.5, 0.5, 0.5269], ["N", 0.6667, 0.8333, 0.5269], ["N", 0.5, 0.0, 0.5269], ["N", 0.6667, 0.3333, 0.5269], ["N", 0.8333, 0.6667, 0.5269], ["N", 0.8333, 0.1667, 0.5269], ["Ga", 0.0, 0.5, 0.4854], ["Ga", 0.1667, 0.8333, 0.4854], ["Ga", 0.0, 0.0, 0.4854], ["Ga", 0.1667, 0.3333, 0.4854], ["Ga", 0.3333, 0.6667, 0.4854], ["Ga", 0.3333, 0.1667, 0.4854], ["Ga", 0.5, 0.5, 0.4854], ["Ga", 0.6667, 0.8333, 0.4854], ["Ga", 0.5, 0.0, 0.4854], ["Ga", 0.6667, 0.3333, 0.4854], ["Ga", 0.8333, 0.6667, 0.4854], ["Ga", 0.8333, 0.1667, 0.4854], ["N", 0.1667, 0.6667, 0.4718], ["N", 0.3333, 1.0, 0.4718], ["N", 0.1667, 0.1667, 0.4718], ["N", 0.3333, 0.5, 0.4718], ["N", 0.5, 0.8333, 0.4718], ["N", 0.5, 0.3333, 0.4718], ["N", 0.6667, 0.6667, 0.4718], ["N", 0.8333, 1.0, 0.4718], ["N", 0.6667, 0.1667, 0.4718], ["N", 0.8333, 0.5, 0.4718], ["N", 0.0, 0.8333, 0.4718], ["N", 1.0, 0.3333, 0.4718], ["Ga", 0.1667, 0.6667, 0.4302], ["Ga", 0.3333, 1.0, 0.4302], ["Ga", 0.1667, 0.1667, 0.4302], ["Ga", 0.3333, 0.5, 0.4302], ["Ga", 0.5, 0.8333, 0.4302], ["Ga", 0.5, 0.3333, 0.4302], ["Ga", 0.6667, 0.6667, 0.4302], ["Ga", 0.8333, 1.0, 0.4302], ["Ga", 0.6667, 0.1667, 0.4302], ["Ga", 0.8333, 0.5, 0.4302], ["Ga", 0.0, 0.8333, 0.4302], ["Ga", 1.0, 0.3333, 0.4302], ["N", 0.0, 0.5, 0.4166], ["N", 0.1667, 0.8333, 0.4166], ["N", 0.0, 0.0, 0.4166], ["N", 0.1667, 0.3333, 0.4166], ["N", 0.3333, 0.6667, 0.4166], ["N", 0.3333, 0.1667, 0.4166], ["N", 0.5, 0.5, 0.4166], ["N", 0.6667, 0.8333, 0.4166], ["N", 0.5, 0.0, 0.4166], ["N", 0.6667, 0.3333, 0.4166], ["N", 0.8333, 0.6667, 0.4166], ["N", 0.8333, 0.1667, 0.4166], ["Ga", 0.0, 0.5, 0.3751], ["Ga", 0.1667, 0.8333, 0.3751], ["Ga", 0.0, 0.0, 0.3751], ["Ga", 0.1667, 0.3333, 0.3751], ["Ga", 0.3333, 0.6667, 0.3751], ["Ga", 0.3333, 0.1667, 0.3751], ["Ga", 0.5, 0.5, 0.3751], ["Ga", 0.6667, 0.8333, 0.3751], ["Ga", 0.5, 0.0, 0.3751], ["Ga", 0.6667, 0.3333, 0.3751], ["Ga", 0.8333, 0.6667, 0.3751], ["Ga", 0.8333, 0.1667, 0.3751], ["N", 0.1667, 0.6667, 0.3615], ["N", 0.3333, 1.0, 0.3615], ["N", 0.1667, 0.1667, 0.3615], ["N", 0.3333, 0.5, 0.3615], ["N", 0.5, 0.8333, 0.3615], ["N", 0.5, 0.3333, 0.3615], ["N", 0.6667, 0.6667, 0.3615], ["N", 0.8333, 1.0, 0.3615], ["N", 0.6667, 0.1667, 0.3615], ["N", 0.8333, 0.5, 0.3615], ["N", 0.0, 0.8333, 0.3615], ["N", 1.0, 0.3333, 0.3615], ["H", 0.3333, 1.0, 0.3398], ["H", 0.1667, 0.1667, 0.3398], ["H", 0.3333, 0.5, 0.3398], ["H", 0.5, 0.8333, 0.3398], ["H", 0.6667, 0.6667, 0.3398], ["H", 0.6667, 0.1667, 0.3398], ["H", 0.8333, 0.5, 0.3398], ["H", 0.0, 0.8333, 0.3398], ["H", 1.0, 0.3333, 0.3398], ["Ga", 0.0048, 0.4964, 0.9983], ["Ga", 0.1726, 0.834, 0.0025], ["Ga", 0.0023, 0.9995, 0.0021], ["Ga", 0.1735, 0.3332, 0.0031], ["Ga", 0.3369, 0.6621, 0.9991], ["Ga", 0.342, 0.1663, 0.0023], ["Ga", 0.5081, 0.5032, 0.9958], ["Ga", 0.6737, 0.8312, 0.0006], ["Ga", 0.5057, 0.9966, 0.0015], ["Ga", 0.6721, 0.3304, 0.9989], ["Ga", 0.8422, 0.6658, 0.9998], ["Ga", 0.8371, 0.1645, 0.0009], ["N", 0.1702, 0.6646, 0.013], ["N", 0.3403, 0.9993, 0.0152], ["N", 0.1728, 0.1648, 0.014], ["N", 0.3428, 0.5001, 0.0138], ["N", 0.5032, 0.8283, 0.0128], ["N", 0.5065, 0.336, 0.0125], ["N", 0.6736, 0.6651, 0.0131], ["N", 0.8368, 0.9997, 0.0151], ["N", 0.6703, 0.1639, 0.0137], ["N", 0.84, 0.4964, 0.0133], ["N", 0.0057, 0.8349, 0.0141], ["N", 0.0032, 0.3306, 0.0139], ["Ga", 0.1668, 0.6652, 0.0548], ["Ga", 0.3343, 0.0, 0.0561], ["Ga", 0.1674, 0.1663, 0.0557], ["Ga", 0.3363, 0.501, 0.055], ["Ga", 0.5002, 0.8321, 0.0549], ["Ga", 0.5019, 0.3354, 0.0544], ["Ga", 0.6671, 0.6657, 0.0545], ["Ga", 0.8332, 1.0, 0.0559], ["Ga", 0.6672, 0.167, 0.0552], ["Ga", 0.8344, 0.4994, 0.0546], ["Ga", 0.9999, 0.8329, 0.0555], ["Ga", 0.9998, 0.3334, 0.0553], ["N", 0.0, 0.5, 0.0687], ["N", 0.1667, 0.8333, 0.0687], ["N", 0.0, 0.0, 0.0687], ["N", 0.1667, 0.3333, 0.0687], ["N", 0.3333, 0.6667, 0.0687], ["N", 0.3333, 0.1667, 0.0687], ["N", 0.5, 0.5, 0.0687], ["N", 0.6667, 0.8333, 0.0687], ["N", 0.5, 0.0, 0.0687], ["N", 0.6667, 0.3333, 0.0687], ["N", 0.8333, 0.6667, 0.0687], ["N", 0.8333, 0.1667, 0.0687], ["Ga", 0.0, 0.5, 0.1103], ["Ga", 0.1667, 0.8333, 0.1103], ["Ga", 0.0, 0.0, 0.1103], ["Ga", 0.1667, 0.3333, 0.1103], ["Ga", 0.3333, 0.6667, 0.1103], ["Ga", 0.3333, 0.1667, 0.1103], ["Ga", 0.5, 0.5, 0.1103], ["Ga", 0.6667, 0.8333, 0.1103], ["Ga", 0.5, 0.0, 0.1103], ["Ga", 0.6667, 0.3333, 0.1103], ["Ga", 0.8333, 0.6667, 0.1103], ["Ga", 0.8333, 0.1667, 0.1103], ["N", 0.1667, 0.6667, 0.1239], ["N", 0.3333, 1.0, 0.1239], ["N", 0.1667, 0.1667, 0.1239], ["N", 0.3333, 0.5, 0.1239], ["N", 0.5, 0.8333, 0.1239], ["N", 0.5, 0.3333, 0.1239], ["N", 0.6667, 0.6667, 0.1239], ["N", 0.8333, 1.0, 0.1239], ["N", 0.6667, 0.1667, 0.1239], ["N", 0.8333, 0.5, 0.1239], ["N", 0.0, 0.8333, 0.1239], ["N", 1.0, 0.3333, 0.1239], ["Ga", 0.1667, 0.6667, 0.1654], ["Ga", 0.3333, 1.0, 0.1654], ["Ga", 0.1667, 0.1667, 0.1654], ["Ga", 0.3333, 0.5, 0.1654], ["Ga", 0.5, 0.8333, 0.1654], ["Ga", 0.5, 0.3333, 0.1654], ["Ga", 0.6667, 0.6667, 0.1654], ["Ga", 0.8333, 1.0, 0.1654], ["Ga", 0.6667, 0.1667, 0.1654], ["Ga", 0.8333, 0.5, 0.1654], ["Ga", 0.0, 0.8333, 0.1654], ["Ga", 1.0, 0.3333, 0.1654], ["N", 0.0, 0.5, 0.179], ["N", 0.1667, 0.8333, 0.179], ["N", 0.0, 0.0, 0.179], ["N", 0.1667, 0.3333, 0.179], ["N", 0.3333, 0.6667, 0.179], ["N", 0.3333, 0.1667, 0.179], ["N", 0.5, 0.5, 0.179], ["N", 0.6667, 0.8333, 0.179], ["N", 0.5, 0.0, 0.179], ["N", 0.6667, 0.3333, 0.179], ["N", 0.8333, 0.6667, 0.179], ["N", 0.8333, 0.1667, 0.179], ["Ga", 0.0, 0.5, 0.2205], ["Ga", 0.1667, 0.8333, 0.2205], ["Ga", 0.0, 0.0, 0.2205], ["Ga", 0.1667, 0.3333, 0.2205], ["Ga", 0.3333, 0.6667, 0.2205], ["Ga", 0.3333, 0.1667, 0.2205], ["Ga", 0.5, 0.5, 0.2205], ["Ga", 0.6667, 0.8333, 0.2205], ["Ga", 0.5, 0.0, 0.2205], ["Ga", 0.6667, 0.3333, 0.2205], ["Ga", 0.8333, 0.6667, 0.2205], ["Ga", 0.8333, 0.1667, 0.2205], ["N", 0.1667, 0.6667, 0.2341], ["N", 0.3333, 1.0, 0.2341], ["N", 0.1667, 0.1667, 0.2341], ["N", 0.3333, 0.5, 0.2341], ["N", 0.5, 0.8333, 0.2341], ["N", 0.5, 0.3333, 0.2341], ["N", 0.6667, 0.6667, 0.2341], ["N", 0.8333, 1.0, 0.2341], ["N", 0.6667, 0.1667, 0.2341], ["N", 0.8333, 0.5, 0.2341], ["N", 0.0, 0.8333, 0.2341], ["N", 1.0, 0.3333, 0.2341], ["H", 0.3333, 1.0, 0.2558], ["H", 0.1667, 0.1667, 0.2558], ["H", 0.3333, 0.5, 0.2558], ["H", 0.5, 0.8333, 0.2558], ["H", 0.6667, 0.6667, 0.2558], ["H", 0.6667, 0.1667, 0.2558], ["H", 0.8333, 0.5, 0.2558], ["H", 0.0, 0.8333, 0.2558], ["H", 1.0, 0.3333, 0.2558], ["O", 0.3201, 0.6227, 0.9604], ["O", 0.0409, 0.8725, 0.9041], ["Mg", 0.3245, 0.6048, 0.7044], ["Mg", 0.8166, 0.4929, 0.6531], ["O", 0.4408, 0.5021, 0.8853], ["Mg", 0.5219, 0.4217, 0.859], ["Mg", 0.1893, 0.9179, 0.7974], ["O", 0.9898, 0.1151, 0.7332], ["O", 0.1929, 0.1661, 0.9058], ["O", 0.6056, 0.0612, 0.7336], ["O", 0.7855, 0.1592, 0.6352], ["Mg", 0.7537, 0.2415, 0.9356], ["O", 0.4236, 0.2064, 0.8617], ["Mg", 0.1399, 0.1675, 0.651], ["O", 0.2847, 0.1062, 0.8137], ["Mg", 0.7854, 0.9887, 0.6566], ["Mg", 0.2493, 0.3532, 0.8895], ["Mg", 0.784, 0.0828, 0.7488], ["O", 0.6853, 0.3308, 0.9605], ["O", 0.2132, 0.8802, 0.8659], ["O", 0.4709, 0.0384, 0.8251], ["O", 0.4963, 0.6518, 0.6791], ["O", 0.8994, 0.066, 0.8626], ["O", 0.9428, 0.8067, 0.7317], ["Si", 0.12, 0.7082, 0.6707], ["O", 0.8728, 0.6594, 0.9622], ["Si", 0.8403, 0.002, 0.9499], ["O", 0.7171, 0.5847, 0.9074], ["Mg", 0.5184, 0.6863, 0.8647], ["O", 0.573, 0.3394, 0.7454], ["Mg", 0.4404, 0.3204, 0.7785], ["Mg", 0.7522, 0.4461, 0.7639], ["Mg", 0.4692, 0.3482, 0.6507], ["O", 0.4252, 0.089, 0.6963], ["O", 0.3168, 0.188, 0.6344], ["O", 0.645, 0.8096, 0.6338], ["O", 0.8346, 0.4255, 0.9062], ["O", 0.1874, 0.3404, 0.9635], ["Mg", 0.0585, 0.3995, 0.6572], ["Mg", 0.4182, 0.9419, 0.6706], ["O", 0.9691, 0.3326, 0.8715], ["Si", 0.0813, 0.7745, 0.885], ["O", 0.2702, 0.0966, 0.7337], ["O", 0.4785, 0.9916, 0.962], ["Si", 0.0137, 0.2627, 0.7169], ["O", 0.8483, 0.9991, 0.9164], ["O", 0.4471, 0.7953, 0.7836], ["Mg", 0.0011, 0.0227, 0.8938], ["O", 0.6033, 0.6057, 0.8368], ["O", 0.5405, 0.3097, 0.813], ["O", 0.2256, 0.844, 0.6882], ["O", 0.2275, 0.7651, 0.8137], ["O", 0.0478, 0.9734, 0.7871], ["Mg", 0.7106, 0.9696, 0.8833], ["O", 0.1644, 0.0789, 0.6849], ["O", 0.6695, 0.1109, 0.9024], ["O", 0.9738, 0.0024, 0.6339], ["O", 0.7591, 0.5718, 0.7955], ["Mg", 0.1364, 0.1129, 0.7569], ["Mg", 0.1813, 0.1744, 0.9465], ["O", 0.4972, 0.5239, 0.6328], ["O", 0.4955, 0.523, 0.785], ["O", 0.1783, 0.4491, 0.9158], ["O", 0.8071, 0.6435, 0.6342], ["O", 0.6687, 0.8687, 0.7313], ["O", 0.3272, 0.1344, 0.9622], ["O", 0.1528, 0.4082, 0.7267], ["Mg", 0.5231, 0.4562, 0.7206], ["O", 0.859, 0.3751, 0.7871], ["O", 0.7467, 0.0891, 0.7891], ["O", 0.8272, 0.1399, 0.9608], ["O", 0.1967, 0.8635, 0.9629], ["Si", 0.2788, 0.7398, 0.7827], ["Mg", 0.8867, 0.8119, 0.7727], ["Mg", 0.0331, 0.7553, 0.9391], ["Si", 0.9971, 0.2281, 0.8522], ["O", 0.7063, 0.7713, 0.7878], ["O", 0.8428, 0.877, 0.6808], ["Mg", 0.5122, 0.9332, 0.9203], ["Si", 0.1852, 0.4782, 0.9495], ["Si", 0.6377, 0.6164, 0.8032], ["O", 0.0415, 0.4766, 0.9598], ["O", 0.3702, 0.6825, 0.6339], ["O", 0.1589, 0.2631, 0.8519], ["O", 0.7072, 0.2738, 0.6779], ["Mg", 0.3049, 0.92, 0.7266], ["O", 0.7539, 0.246, 0.8332], ["O", 0.8897, 0.2764, 0.7331], ["O", 0.5373, 0.856, 0.848], ["O", 0.9781, 0.2421, 0.8171], ["O", 0.7036, 0.4258, 0.8623], ["O", 0.9073, 0.5532, 0.7378], ["O", 0.7181, 0.5941, 0.7097], ["Mg", 0.7441, 0.4174, 0.8218], ["O", 0.9934, 0.0266, 0.9626], ["O", 0.1563, 0.3351, 0.6339], ["Mg", 0.0144, 0.4628, 0.7522], ["Si", 0.5013, 0.6675, 0.6451], ["O", 0.5179, 0.0547, 0.6371], ["Mg", 0.2863, 0.4617, 0.7611], ["O", 0.6481, 0.3273, 0.6321], ["Mg", 0.2904, 0.0691, 0.8886], ["O", 0.5412, 0.5214, 0.9575], ["O", 0.9362, 0.652, 0.8697], ["Mg", 0.5449, 0.7199, 0.7608], ["O", 0.2427, 0.2828, 0.7777], ["Mg", 0.1511, 0.1756, 0.8124], ["Mg", 0.0358, 0.4834, 0.9004], ["O", 0.7069, 0.8618, 0.9623], ["Mg", 0.6752, 0.7443, 0.6998], ["O", 0.1124, 0.7764, 0.6394], ["Mg", 0.9336, 0.8211, 0.6512], ["O", 0.0028, 0.2353, 0.6833], ["Si", 0.4346, 0.1612, 0.829], ["O", 0.3614, 0.9939, 0.9175], ["O", 0.559, 0.7938, 0.9032], ["O", 0.9548, 0.6574, 0.6841], ["Mg", 0.9915, 0.9751, 0.7067], ["O", 0.1093, 0.6825, 0.9082], ["Si", 0.7981, 0.5317, 0.8873], ["Si", 0.8333, 0.2366, 0.8054], ["O", 0.4064, 0.8096, 0.717], ["Si", 0.3152, 0.1473, 0.7006], ["Si", 0.6663, 0.1971, 0.6473], ["Mg", 0.6094, 0.2204, 0.7152], ["Mg", 0.3569, 0.8596, 0.8449], ["Mg", 0.5465, 0.6227, 0.9213], ["O", 0.9586, 0.4688, 0.6351], ["O", 0.1566, 0.5859, 0.6778], ["Si", 0.8837, 0.6541, 0.7163], ["Mg", 0.7041, 0.5044, 0.9458], ["O", 0.4394, 0.5678, 0.7332], ["O", 0.6118, 0.9595, 0.6819], ["Si", 0.3409, 0.9999, 0.951], ["O", 0.4116, 0.3142, 0.6919], ["Si", 0.5709, 0.9237, 0.7152], ["Mg", 0.5789, 0.9466, 0.81], ["O", 0.2395, 0.8407, 0.7637], ["O", 0.1977, 0.5776, 0.7717], ["Mg", 0.7533, 0.2655, 0.8742]]}, "structure_after_r2scan": {"lattice_angstrom": [[9.567, 5.524, 0.0], [-9.567, 5.524, 0.0], [0.0, 0.0, 47.106]], "sites_fractional": [["Ga", 0.9904, 0.4946, 0.5972], ["Ga", 0.1543, 0.8224, 0.5993], ["Ga", 0.9936, 0.0019, 0.5952], ["Ga", 0.1625, 0.3345, 0.5957], ["Ga", 0.3311, 0.6672, 0.5955], ["Ga", 0.3237, 0.166, 0.5966], ["Ga", 0.4944, 0.5021, 0.5931], ["Ga", 0.6614, 0.8326, 0.5942], ["Ga", 0.496, 0.0048, 0.597], ["Ga", 0.6605, 0.3356, 0.592], ["Ga", 0.8231, 0.6614, 0.596], ["Ga", 0.8267, 0.1686, 0.5953], ["N", 0.161, 0.6629, 0.5837], ["N", 0.3233, 0.9943, 0.5848], ["N", 0.1599, 0.1662, 0.5813], ["N", 0.3281, 0.5011, 0.581], ["N", 0.4962, 0.839, 0.5823], ["N", 0.4922, 0.3332, 0.5814], ["N", 0.6623, 0.6676, 0.5807], ["N", 0.8259, 0.0013, 0.5821], ["N", 0.6598, 0.1668, 0.5813], ["N", 0.8292, 0.5001, 0.5811], ["N", 0.9949, 0.8315, 0.5835], ["N", 0.9932, 0.3315, 0.5819], ["Ga", 0.1657, 0.6663, 0.5415], ["Ga", 0.3314, 0.9986, 0.5419], ["Ga", 0.166, 0.167, 0.5406], ["Ga", 0.3321, 0.4999, 0.5402], ["Ga", 0.4995, 0.8345, 0.5408], ["Ga", 0.4983, 0.3331, 0.5401], ["Ga", 0.6669, 0.6669, 0.54], ["Ga", 0.8327, 0.0005, 0.5406], ["Ga", 0.6658, 0.1659, 0.5402], ["Ga", 0.8339, 0.5008, 0.5403], ["Ga", 0.9999, 0.8331, 0.5415], ["Ga", 0.9994, 0.3334, 0.5408], ["N", 0.0, 0.5, 0.5269], ["N", 0.1667, 0.8333, 0.5269], ["N", 0.0, 0.0, 0.5269], ["N", 0.1667, 0.3333, 0.5269], ["N", 0.3333, 0.6667, 0.5269], ["N", 0.3333, 0.1667, 0.5269], ["N", 0.5, 0.5, 0.5269], ["N", 0.6667, 0.8333, 0.5269], ["N", 0.5, 0.0, 0.5269], ["N", 0.6667, 0.3333, 0.5269], ["N", 0.8333, 0.6667, 0.5269], ["N", 0.8333, 0.1667, 0.5269], ["Ga", 0.0, 0.5, 0.4854], ["Ga", 0.1667, 0.8333, 0.4854], ["Ga", 0.0, 0.0, 0.4854], ["Ga", 0.1667, 0.3333, 0.4854], ["Ga", 0.3333, 0.6667, 0.4854], ["Ga", 0.3333, 0.1667, 0.4854], ["Ga", 0.5, 0.5, 0.4854], ["Ga", 0.6667, 0.8333, 0.4854], ["Ga", 0.5, 0.0, 0.4854], ["Ga", 0.6667, 0.3333, 0.4854], ["Ga", 0.8333, 0.6667, 0.4854], ["Ga", 0.8333, 0.1667, 0.4854], ["N", 0.1667, 0.6667, 0.4718], ["N", 0.3333, 1.0, 0.4718], ["N", 0.1667, 0.1667, 0.4718], ["N", 0.3333, 0.5, 0.4718], ["N", 0.5, 0.8333, 0.4718], ["N", 0.5, 0.3333, 0.4718], ["N", 0.6667, 0.6667, 0.4718], ["N", 0.8333, 1.0, 0.4718], ["N", 0.6667, 0.1667, 0.4718], ["N", 0.8333, 0.5, 0.4718], ["N", 0.0, 0.8333, 0.4718], ["N", 1.0, 0.3333, 0.4718], ["Ga", 0.1667, 0.6667, 0.4302], ["Ga", 0.3333, 1.0, 0.4302], ["Ga", 0.1667, 0.1667, 0.4302], ["Ga", 0.3333, 0.5, 0.4302], ["Ga", 0.5, 0.8333, 0.4302], ["Ga", 0.5, 0.3333, 0.4302], ["Ga", 0.6667, 0.6667, 0.4302], ["Ga", 0.8333, 1.0, 0.4302], ["Ga", 0.6667, 0.1667, 0.4302], ["Ga", 0.8333, 0.5, 0.4302], ["Ga", 0.0, 0.8333, 0.4302], ["Ga", 1.0, 0.3333, 0.4302], ["N", 0.0, 0.5, 0.4166], ["N", 0.1667, 0.8333, 0.4166], ["N", 0.0, 0.0, 0.4166], ["N", 0.1667, 0.3333, 0.4166], ["N", 0.3333, 0.6667, 0.4166], ["N", 0.3333, 0.1667, 0.4166], ["N", 0.5, 0.5, 0.4166], ["N", 0.6667, 0.8333, 0.4166], ["N", 0.5, 0.0, 0.4166], ["N", 0.6667, 0.3333, 0.4166], ["N", 0.8333, 0.6667, 0.4166], ["N", 0.8333, 0.1667, 0.4166], ["Ga", 0.0, 0.5, 0.3751], ["Ga", 0.1667, 0.8333, 0.3751], ["Ga", 0.0, 0.0, 0.3751], ["Ga", 0.1667, 0.3333, 0.3751], ["Ga", 0.3333, 0.6667, 0.3751], ["Ga", 0.3333, 0.1667, 0.3751], ["Ga", 0.5, 0.5, 0.3751], ["Ga", 0.6667, 0.8333, 0.3751], ["Ga", 0.5, 0.0, 0.3751], ["Ga", 0.6667, 0.3333, 0.3751], ["Ga", 0.8333, 0.6667, 0.3751], ["Ga", 0.8333, 0.1667, 0.3751], ["N", 0.1667, 0.6667, 0.3615], ["N", 0.3333, 1.0, 0.3615], ["N", 0.1667, 0.1667, 0.3615], ["N", 0.3333, 0.5, 0.3615], ["N", 0.5, 0.8333, 0.3615], ["N", 0.5, 0.3333, 0.3615], ["N", 0.6667, 0.6667, 0.3615], ["N", 0.8333, 1.0, 0.3615], ["N", 0.6667, 0.1667, 0.3615], ["N", 0.8333, 0.5, 0.3615], ["N", 0.0, 0.8333, 0.3615], ["N", 1.0, 0.3333, 0.3615], ["H", 0.3333, 1.0, 0.3398], ["H", 0.1667, 0.1667, 0.3398], ["H", 0.3333, 0.5, 0.3398], ["H", 0.5, 0.8333, 0.3398], ["H", 0.6667, 0.6667, 0.3398], ["H", 0.6667, 0.1667, 0.3398], ["H", 0.8333, 0.5, 0.3398], ["H", 0.0, 0.8333, 0.3398], ["H", 1.0, 0.3333, 0.3398], ["Ga", 0.0055, 0.498, 0.998], ["Ga", 0.1733, 0.8354, 0.002], ["Ga", 0.0031, 0.0013, 0.0019], ["Ga", 0.174, 0.3348, 0.0028], ["Ga", 0.3376, 0.6635, 0.999], ["Ga", 0.3422, 0.1675, 0.0021], ["Ga", 0.5088, 0.5047, 0.9958], ["Ga", 0.6747, 0.8326, 0.0001], ["Ga", 0.5061, 0.9981, 0.0012], ["Ga", 0.6726, 0.3319, 0.9987], ["Ga", 0.843, 0.6672, 0.9996], ["Ga", 0.8378, 0.1659, 0.0007], ["N", 0.171, 0.6662, 0.0128], ["N", 0.3408, 0.0007, 0.015], ["N", 0.1735, 0.1665, 0.0139], ["N", 0.3432, 0.5015, 0.0138], ["N", 0.5043, 0.83, 0.0126], ["N", 0.5069, 0.337, 0.0124], ["N", 0.6745, 0.6668, 0.013], ["N", 0.8377, 0.0011, 0.015], ["N", 0.6711, 0.1653, 0.0135], ["N", 0.8407, 0.4978, 0.0133], ["N", 0.0068, 0.8367, 0.0139], ["N", 0.004, 0.3321, 0.0138], ["Ga", 0.1668, 0.6656, 0.0546], ["Ga", 0.3343, 0.0002, 0.0559], ["Ga", 0.1675, 0.1666, 0.0556], ["Ga", 0.3363, 0.5011, 0.0549], ["Ga", 0.5003, 0.8323, 0.0547], ["Ga", 0.5019, 0.3356, 0.0543], ["Ga", 0.6672, 0.6659, 0.0543], ["Ga", 0.8333, 0.0001, 0.0557], ["Ga", 0.6673, 0.1672, 0.055], ["Ga", 0.8346, 0.4995, 0.0545], ["Ga", 1.0, 0.8331, 0.0553], ["Ga", 0.9998, 0.3335, 0.0551], ["N", 0.0, 0.5, 0.0687], ["N", 0.1667, 0.8333, 0.0687], ["N", 0.0, 0.0, 0.0687], ["N", 0.1667, 0.3333, 0.0687], ["N", 0.3333, 0.6667, 0.0687], ["N", 0.3333, 0.1667, 0.0687], ["N", 0.5, 0.5, 0.0687], ["N", 0.6667, 0.8333, 0.0687], ["N", 0.5, 0.0, 0.0687], ["N", 0.6667, 0.3333, 0.0687], ["N", 0.8333, 0.6667, 0.0687], ["N", 0.8333, 0.1667, 0.0687], ["Ga", 0.0, 0.5, 0.1103], ["Ga", 0.1667, 0.8333, 0.1103], ["Ga", 0.0, 0.0, 0.1103], ["Ga", 0.1667, 0.3333, 0.1103], ["Ga", 0.3333, 0.6667, 0.1103], ["Ga", 0.3333, 0.1667, 0.1103], ["Ga", 0.5, 0.5, 0.1103], ["Ga", 0.6667, 0.8333, 0.1103], ["Ga", 0.5, 0.0, 0.1103], ["Ga", 0.6667, 0.3333, 0.1103], ["Ga", 0.8333, 0.6667, 0.1103], ["Ga", 0.8333, 0.1667, 0.1103], ["N", 0.1667, 0.6667, 0.1239], ["N", 0.3333, 1.0, 0.1239], ["N", 0.1667, 0.1667, 0.1239], ["N", 0.3333, 0.5, 0.1239], ["N", 0.5, 0.8333, 0.1239], ["N", 0.5, 0.3333, 0.1239], ["N", 0.6667, 0.6667, 0.1239], ["N", 0.8333, 1.0, 0.1239], ["N", 0.6667, 0.1667, 0.1239], ["N", 0.8333, 0.5, 0.1239], ["N", 0.0, 0.8333, 0.1239], ["N", 1.0, 0.3333, 0.1239], ["Ga", 0.1667, 0.6667, 0.1654], ["Ga", 0.3333, 1.0, 0.1654], ["Ga", 0.1667, 0.1667, 0.1654], ["Ga", 0.3333, 0.5, 0.1654], ["Ga", 0.5, 0.8333, 0.1654], ["Ga", 0.5, 0.3333, 0.1654], ["Ga", 0.6667, 0.6667, 0.1654], ["Ga", 0.8333, 1.0, 0.1654], ["Ga", 0.6667, 0.1667, 0.1654], ["Ga", 0.8333, 0.5, 0.1654], ["Ga", 0.0, 0.8333, 0.1654], ["Ga", 1.0, 0.3333, 0.1654], ["N", 0.0, 0.5, 0.179], ["N", 0.1667, 0.8333, 0.179], ["N", 0.0, 0.0, 0.179], ["N", 0.1667, 0.3333, 0.179], ["N", 0.3333, 0.6667, 0.179], ["N", 0.3333, 0.1667, 0.179], ["N", 0.5, 0.5, 0.179], ["N", 0.6667, 0.8333, 0.179], ["N", 0.5, 0.0, 0.179], ["N", 0.6667, 0.3333, 0.179], ["N", 0.8333, 0.6667, 0.179], ["N", 0.8333, 0.1667, 0.179], ["Ga", 0.0, 0.5, 0.2205], ["Ga", 0.1667, 0.8333, 0.2205], ["Ga", 0.0, 0.0, 0.2205], ["Ga", 0.1667, 0.3333, 0.2205], ["Ga", 0.3333, 0.6667, 0.2205], ["Ga", 0.3333, 0.1667, 0.2205], ["Ga", 0.5, 0.5, 0.2205], ["Ga", 0.6667, 0.8333, 0.2205], ["Ga", 0.5, 0.0, 0.2205], ["Ga", 0.6667, 0.3333, 0.2205], ["Ga", 0.8333, 0.6667, 0.2205], ["Ga", 0.8333, 0.1667, 0.2205], ["N", 0.1667, 0.6667, 0.2341], ["N", 0.3333, 1.0, 0.2341], ["N", 0.1667, 0.1667, 0.2341], ["N", 0.3333, 0.5, 0.2341], ["N", 0.5, 0.8333, 0.2341], ["N", 0.5, 0.3333, 0.2341], ["N", 0.6667, 0.6667, 0.2341], ["N", 0.8333, 1.0, 0.2341], ["N", 0.6667, 0.1667, 0.2341], ["N", 0.8333, 0.5, 0.2341], ["N", 0.0, 0.8333, 0.2341], ["N", 1.0, 0.3333, 0.2341], ["H", 0.3333, 1.0, 0.2558], ["H", 0.1667, 0.1667, 0.2558], ["H", 0.3333, 0.5, 0.2558], ["H", 0.5, 0.8333, 0.2558], ["H", 0.6667, 0.6667, 0.2558], ["H", 0.6667, 0.1667, 0.2558], ["H", 0.8333, 0.5, 0.2558], ["H", 0.0, 0.8333, 0.2558], ["H", 1.0, 0.3333, 0.2558], ["O", 0.3209, 0.6252, 0.9604], ["O", 0.0415, 0.8772, 0.904], ["Mg", 0.3276, 0.6082, 0.7045], ["Mg", 0.8166, 0.4916, 0.6536], ["O", 0.4449, 0.5078, 0.8852], ["Mg", 0.5287, 0.4292, 0.859], ["Mg", 0.2011, 0.9275, 0.7975], ["O", 0.9942, 0.1173, 0.7332], ["O", 0.196, 0.1715, 0.9054], ["O", 0.6101, 0.0651, 0.7339], ["O", 0.7847, 0.1584, 0.6351], ["Mg", 0.7593, 0.2478, 0.9355], ["O", 0.4297, 0.2143, 0.8612], ["Mg", 0.1397, 0.1695, 0.6512], ["O", 0.2989, 0.1211, 0.812], ["Mg", 0.7887, 0.9901, 0.6571], ["Mg", 0.2535, 0.3589, 0.8892], ["Mg", 0.7879, 0.0857, 0.7493], ["O", 0.6864, 0.3333, 0.9604], ["O", 0.2154, 0.8894, 0.8655], ["O", 0.4751, 0.0437, 0.825], ["O", 0.4995, 0.6544, 0.6791], ["O", 0.903, 0.0735, 0.8622], ["O", 0.9427, 0.8063, 0.7321], ["Si", 0.1207, 0.7103, 0.6709], ["O", 0.8743, 0.6607, 0.9621], ["Si", 0.8427, 0.0051, 0.9496], ["O", 0.7202, 0.589, 0.9073], ["Mg", 0.5248, 0.6927, 0.8648], ["O", 0.5745, 0.3415, 0.7457], ["Mg", 0.4433, 0.3231, 0.7794], ["Mg", 0.7535, 0.4485, 0.7643], ["Mg", 0.4704, 0.3481, 0.6511], ["O", 0.4277, 0.0908, 0.6961], ["O", 0.3169, 0.1917, 0.6341], ["O", 0.6471, 0.8099, 0.6338], ["O", 0.8411, 0.4325, 0.9064], ["O", 0.1887, 0.3426, 0.9632], ["Mg", 0.0603, 0.4019, 0.6576], ["Mg", 0.4201, 0.9385, 0.6717], ["O", 0.9758, 0.3408, 0.8712], ["Si", 0.0848, 0.7822, 0.8847], ["O", 0.2713, 0.0965, 0.7335], ["O", 0.4783, 0.9942, 0.9619], ["Si", 0.0173, 0.2647, 0.7171], ["O", 0.853, 0.005, 0.9162], ["O", 0.4514, 0.7985, 0.7838], ["Mg", 0.0046, 0.0288, 0.8931], ["O", 0.6107, 0.6127, 0.8371], ["O", 0.5536, 0.3186, 0.813], ["O", 0.2241, 0.8461, 0.6885], ["O", 0.2327, 0.7697, 0.8141], ["O", 0.0551, 0.9783, 0.7879], ["Mg", 0.7142, 0.9758, 0.8832], ["O", 0.1665, 0.0807, 0.6848], ["O", 0.6739, 0.1172, 0.9025], ["O", 0.9746, 0.0025, 0.6339], ["O", 0.7684, 0.5806, 0.7958], ["Mg", 0.1411, 0.1166, 0.7572], ["Mg", 0.1822, 0.1768, 0.9459], ["O", 0.4982, 0.524, 0.6329], ["O", 0.5037, 0.5279, 0.7852], ["O", 0.1825, 0.4548, 0.9156], ["O", 0.8094, 0.6435, 0.6343], ["O", 0.6717, 0.8711, 0.7315], ["O", 0.3269, 0.1363, 0.962], ["O", 0.1568, 0.4106, 0.7265], ["Mg", 0.5243, 0.4576, 0.7211], ["O", 0.8624, 0.3789, 0.7873], ["O", 0.751, 0.0932, 0.7894], ["O", 0.8284, 0.142, 0.9606], ["O", 0.1974, 0.8657, 0.9624], ["Si", 0.2833, 0.7434, 0.7831], ["Mg", 0.8933, 0.8144, 0.7739], ["Mg", 0.0333, 0.7589, 0.9386], ["Si", 0.002, 0.2351, 0.8519], ["O", 0.7123, 0.7776, 0.7883], ["O", 0.8452, 0.8774, 0.6811], ["Mg", 0.5149, 0.9394, 0.9199], ["Si", 0.1867, 0.4807, 0.9494], ["Si", 0.6451, 0.6229, 0.8034], ["O", 0.0424, 0.4777, 0.9596], ["O", 0.3721, 0.6823, 0.6338], ["O", 0.1632, 0.2679, 0.8517], ["O", 0.7083, 0.2759, 0.6779], ["Mg", 0.3067, 0.9219, 0.7268], ["O", 0.7582, 0.2499, 0.8336], ["O", 0.8938, 0.2785, 0.7334], ["O", 0.5411, 0.862, 0.8485], ["O", 0.9833, 0.2493, 0.817], ["O", 0.7093, 0.4312, 0.8626], ["O", 0.9073, 0.5527, 0.7377], ["O", 0.7192, 0.5937, 0.7092], ["Mg", 0.7562, 0.4269, 0.8221], ["O", 0.9953, 0.0292, 0.9624], ["O", 0.1547, 0.3357, 0.6337], ["Mg", 0.0175, 0.4659, 0.7522], ["Si", 0.5035, 0.6681, 0.6453], ["O", 0.5177, 0.0529, 0.6375], ["Mg", 0.2895, 0.4664, 0.7611], ["O", 0.6479, 0.3255, 0.632], ["Mg", 0.2961, 0.078, 0.8881], ["O", 0.5429, 0.5241, 0.9575], ["O", 0.9399, 0.6583, 0.8696], ["Mg", 0.5502, 0.7232, 0.7614], ["O", 0.2466, 0.2883, 0.7775], ["Mg", 0.1565, 0.181, 0.8123], ["Mg", 0.0423, 0.4915, 0.8998], ["O", 0.71, 0.8642, 0.9619], ["Mg", 0.6773, 0.746, 0.7003], ["O", 0.1133, 0.7766, 0.6393], ["Mg", 0.9345, 0.8211, 0.6516], ["O", 0.0053, 0.2372, 0.6834], ["Si", 0.4449, 0.1705, 0.8286], ["O", 0.3629, 0.9994, 0.9172], ["O", 0.5629, 0.7995, 0.9034], ["O", 0.9557, 0.6591, 0.6842], ["Mg", 0.9945, 0.9757, 0.7071], ["O", 0.1147, 0.6904, 0.9077], ["Si", 0.8032, 0.5375, 0.8875], ["Si", 0.8368, 0.2409, 0.8057], ["O", 0.4112, 0.8162, 0.7155], ["Si", 0.3169, 0.1479, 0.7006], ["Si", 0.6661, 0.196, 0.6476], ["Mg", 0.6115, 0.2233, 0.7155], ["Mg", 0.3613, 0.8664, 0.8452], ["Mg", 0.5497, 0.6277, 0.9213], ["O", 0.9577, 0.4674, 0.6351], ["O", 0.1587, 0.5889, 0.6778], ["Si", 0.8844, 0.6545, 0.7165], ["Mg", 0.7054, 0.5067, 0.9455], ["O", 0.4439, 0.5727, 0.7334], ["O", 0.6213, 0.9663, 0.6822], ["Si", 0.3414, 0.0025, 0.9506], ["O", 0.4129, 0.3153, 0.6922], ["Si", 0.5767, 0.9287, 0.7153], ["Mg", 0.583, 0.9504, 0.8102], ["O", 0.246, 0.8455, 0.764], ["O", 0.2008, 0.582, 0.7717], ["Mg", 0.7586, 0.2716, 0.8743]]}, "definitions": "The barrier for holes is the channel's valence edge less the insulator's, and that for electrons is the insulator's conduction edge less the channel's. By our own rule, the glass's valence edge passes over one filled level for every 20 anions, which in oxides usually puts it 0.2 to 0.7 eV under the highest, and with nitrogen can put it further. Its conduction edge passes over up to as many empty levels that are spread over fewer than ten atoms.", "run_times": ["r²SCAN and HSE06 on the channel's crystal (4 atoms): 11 s on 16 vCPUs (Intel Xeon).", "melt, quench and vibrations of the glass with PET-MAD, 6 runs (124 atoms): 2,793 to 3,827 s each on 4 vCPUs (AMD EPYC).", "r²SCAN relaxation of the glass in the DFT code, 6 runs (124 atoms): 147 to 289 s each on 16 vCPUs (AMD EPYC, Intel Xeon).", "levels of the glass in the DFT code, once with HSE06 and twice with dielectric-dependent PBE0, 6 runs (124 atoms): 283 to 440 s each on 16 vCPUs (AMD EPYC, Intel Xeon).", "melt and quench of the insulator on the channel with PET-MAD, 10 runs (308 atoms): 787 to 2,483 s each on 16 vCPUs (AMD EPYC, Intel Xeon).", "r²SCAN relaxation of the stack in the DFT code, 10 runs (398 atoms): 310 to 1,416 s each on 16 vCPUs (AMD EPYC, Intel Xeon)."]}